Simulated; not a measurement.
{"formula": "TiVZn4", "space_group": "P4/mmm", "property": "Bader charges", "method": {"name": "r²SCAN, with Bader's analysis of the density", "program": "our DFT code", "known_error": "In our tests on over 100 crystals, our DFT code's and VASP's mean charges of an element differed by 0.01 e in the median, and by about 0.3 e at most, in perchlorates, where our DFT code's match a calculation with all the electrons."}, "notes": ["Sites are numbered by element in the order of the structure's list, and are given only where an element's atoms differ by 0.05 e or more.", "A Bader charge is not an oxidation state: in a salt it's usually smaller, and in an alloy it also counts how the atoms share the space.", "Our own script averages the atoms' charges, and gives any maximum of the density on a bond between two like atoms of a non-metal or metalloid to those atoms.", "Electrons between the atoms, as in an electride, count as an atom's unless the density has a maximum there.", "The remaining notes are on the crystal's structure and ground state.", "r²SCAN can give a metal moments that are too large, or that the real one lacks, and can choose the wrong order."], "caution": "The crystal's structure or ground state is in some doubt; see the notes after the results.", "values": {"mean_charges_e": {"Ti": 0.98, "V": 0.66, "Zn": -0.41}, "charges_of_unlike_sites_e": {"Zn1": -0.34, "Zn2": -0.48}, "mean_basin_volumes_Å3": {"Ti": 11.9, "V": 12.3, "Zn": 15.3}}, "structure": {"cell": {"a": 2.747, "c": 11.292}, "sites": [["Ti", "1a", 0, 0, 0], ["V", "1d", 0.5, 0.5, 0.5], ["Zn", "2g", 0, 0, 0.335], ["Zn", "2h", 0.5, 0.5, 0.1749]], "relaxed_in": "r²SCAN", "starting_structure": "a calculated one from the Alexandria database"}, "ground_state": {"method": "r²SCAN", "program": "our DFT code", "energy_above_hull_meV_per_atom": 64, "magnetic_order": "ferrimagnetic"}, "notes_on_the_results": {"notes": ["The remaining notes are on the crystal's structure and ground state.", "Its opposed Ti and V moments are equal, as in an antiferromagnet, and it counts as ferrimagnetic only because the cell that was calculated lacks the symmetry that relates their sites in the structure that is given.", "In its magnetic order, a distortion shifts atoms by up to 0.02 Å, which is averaged out in the structure that is given."]}, "run_times": {"this_property": ["Our DFT code, r²SCAN single point with Bader charges (24 atoms, 270 k-points, spin-polarised): 3.0 min on 16 vCPUs (AMD EPYC)."]}}